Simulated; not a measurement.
{"formula": "La2Mg4CuAg", "space_group": "Amm2", "property": "optical response and colour of a metal", "method": {"name": "r²SCAN", "program": "dft", "known_error": "In our tests on 21 metals, its reflectance near 633 nm missed the measured one by 4 percentage points in the median, but by 19 to 28 in copper, TiN and AuAl₂, and in an earlier test by 38 in VN."}, "notes": ["The spectrum is that of independent particles, without local fields or spin–orbit coupling. The free electrons' damping isn't calculated, but taken as 0.1 eV. The transitions between bands are smeared by 0.1 eV, and their lifetimes, which would smooth peaks and dips, are left out.", "A reflectance is a flat surface's at normal incidence, and the colour is that of its mirror reflection in daylight. They and ε are means over polarisations. The film is free-standing and has that mean ε, and the sunlight is AM1.5G. The sphere is far smaller than the wavelength, and a value for a range is a mean over photon energy.", "r²SCAN misplaces the f levels of La, so the transitions from or to them are unreliable.", "The lowest plasmon is taken as the first energy at which ε₁ rises through zero with an ε₂ under 2, or under 5 if that zero is sharp. The strongest peak of energy loss can lie far higher. Over 8 eV ε₁ often grazes zero, so the plasmon can be many eV wide, and another zero could have counted. Its energy hasn't been tested against measurement."], "structure": {"cell": {"a": 8.162, "b": 4.594, "c": 10.422}, "sites": [["La", "2a", 0, 0, 0], ["La", "2b", 0.5, 0, 0.1112], ["Mg", "4c", 0.1887, 0, 0.7065], ["Mg", "4c", 0.2989, 0, 0.4026], ["Cu", "2a", 0, 0, 0.285], ["Ag", "2b", 0.5, 0, 0.8233]], "relaxed_in": "r²SCAN", "starting_structure": "a calculated one from the Open Quantum Materials Database"}, "values": {"unscreened_plasma_energy_of_free_electrons_eV": 3.36, "least_unscreened_plasma_energy_over_polarisations_eV": 3.09, "polarisation_of_plasmon_and_onset": "along b", "lowest_plasmon_eV": 10.91, "interband_onset_eV": null, "reflectance_percent": {"450 nm": 68, "550 nm": 69, "633 nm": 68, "650 nm": 68}, "permittivity_at_633_nm": {"ε1": -13, "ε2": 22}, "interband_ε2": {"0.5 eV": 55, "0.75 eV": 47, "1 eV": 33, "1.25 eV": 31, "1.5 eV": 37, "2 eV": 21, "3 eV": 5.5, "5 eV": 4.8}, "plasmonic_quality_−ε1/ε2_at_633_nm": 0.59, "colour_CIELAB": {"L*": 86, "a*": -1, "b*": 1, "C*": 2}, "sunlight_absorbed_by_an_opaque_piece_percent": 35, "daylight_through_a_10_nm_film_percent": 24, "width_of_hyperbolic_range_eV": 0.0, "absorption_of_a_small_sphere_in_water_um2_per_um3": {"400 to 700 nm": 22, "700 to 1350 nm": 4.2}, "mean_interband_ε2_from_800_to_2500_nm": 40}, "ground_state": {"method": "r²SCAN", "program": "dft", "energy_above_hull_meV_per_atom": 4, "magnetic_order": "none"}, "notes_on_the_results": {"notes": ["The free electrons' plasma energy is 3.36 eV (3.1 along a, 3.8 along b and 3.1 along c). The plasmon is given for light polarised along b, where the crystal conducts best. That polarisation's ε₁ first rises through zero at 3.56 eV, but with an ε₂ of 4.7 that is too damped to count as a plasmon. With such a loss a zero counts only if its width is under a fifth of its energy, and this one's width is 1.40 eV. The lowest zero that is sharp, or has little loss, is the plasmon at 10.91 eV.", "Up to 8 eV, the mean ε₂ of the transitions between bands has a local peak of 6.8 at 4.3 eV. For light polarised along b, the ε₂ of the transitions between bands is already over 1 at 0.3 eV, the lowest energy that is looked at, so no onset is given. A clear window, in which it stays under 1 just above the plasmon, is looked for only where the plasmon lies under 5 eV.", "Between 0.5 and 5 eV, a small sphere of it in water absorbs with its most prominent peak at 3.59 eV, where its cross-section for each volume is 70 μm² per μm³ and ε is −2.4 + 4.4i for the polarisation that absorbs most. By 5 eV that cross-section has risen further, to 108. The sphere's plasmon needs ε₁ near −3.5 and a small ε₂.", "From 0.40 eV to 1.51 eV, ε₁ is negative for one polarisation and positive for another, and that is the widest of several such stretches. But to count as hyperbolic it has to be larger in size than ε₂ in both, and no such range is 0.05 eV wide. Within that stretch it comes nearest at 0.49 eV, where ε is −20 + 58i along a, −26 + 82i along b and 18 + 53i along c."]}, "run_times": {"this_property": ["r²SCAN single point with independent-particle optics (8 atoms, 400 k-points, 200-point k-mesh for the optics, 130 bands, k·p interpolation between the k-points): 2.0 min on 4 vCPUs (AMD EPYC)."]}}